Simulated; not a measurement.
{"formula": "C16H14O2", "space_group": "P2_12_12", "property": "Bader charges", "method": {"name": "r²SCAN+rVV10, with Bader's analysis of the density", "program": "our DFT code", "known_error": "In our tests on over 100 crystals, our DFT code's and VASP's mean charges of an element differed by 0.01 e in the median, and by about 0.3 e at most, in perchlorates, where our DFT code's match a calculation with all the electrons."}, "notes": ["Sites are numbered by element in the order of the structure's list, and are given only where an element's atoms differ by 0.05 e or more.", "A Bader charge is not an oxidation state: in a salt it's usually smaller, and in an alloy it also counts how the atoms share the space.", "Our own script averages the atoms' charges, and gives any maximum of the density on a bond between two like atoms of a non-metal or metalloid to those atoms.", "The remaining notes are on the crystal's structure and ground state.", "In a crystal of molecules, the gap in r²SCAN+rVV10 was typically 35 to 45% narrower than by G₀W₀ in our tests."], "values": {"mean_charges_e": {"C": 0.09, "H": 0.07, "O": -1.2}, "charges_of_unlike_sites_e": {"C1": -0.02, "C2": -0.05, "C3": -0.04, "C4": 1.01, "C5": -0.05, "C6": -0.05, "C7": -0.05, "C8": -0.03}, "mean_basin_volumes_Å3": {"C": 10.3, "H": 6.2, "O": 18.3}}, "structure": {"cell": {"a": 8.026, "b": 14.046, "c": 5.145}, "sites": [["C", "4c", 0.0074, 0.0536, 0.0556], ["C", "4c", 0.0249, 0.2591, 0.9446], ["C", "4c", 0.0301, 0.3565, 0.896], ["C", "4c", 0.1082, 0.091, 0.8299], ["C", "4c", 0.1093, 0.1955, 0.7823], ["C", "4c", 0.1186, 0.3907, 0.6831], ["C", "4c", 0.1987, 0.2309, 0.5695], ["C", "4c", 0.2025, 0.3277, 0.5199], ["H", "4c", 0.0335, 0.5949, 1.0265], ["H", "4c", 0.0442, 0.7666, 0.1113], ["H", "4c", 0.0667, 0.0774, 0.2365], ["H", "4c", 0.1156, 0.9133, 0.0533], ["H", "4c", 0.126, 0.4663, 0.6428], ["H", "4c", 0.2288, 0.8557, 0.6441], ["H", "4c", 0.234, 0.6813, 0.5533], ["O", "4c", 0.1884, 0.0371, 0.6912]], "relaxed_in": "r²SCAN+rVV10", "starting_structure": "a measured one from the Crystallography Open Database"}, "ground_state": {"method": "r²SCAN+rVV10", "program": "our DFT code", "energy_above_hull_meV_per_atom": 174, "magnetic_order": "none"}, "notes_on_the_results": {"notes": ["The remaining notes are on the crystal's structure and ground state.", "Its volume ends 8% smaller than in the measured structure from which it began. The calculation leaves out thermal and zero-point expansion."]}, "run_times": {"this_property": ["Our DFT code, r²SCAN+rVV10 single point with Bader charges (64 atoms, 72 k-points): 19 s on 16 vCPUs (AMD EPYC)."]}}